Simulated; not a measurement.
{"formula": "Hg2ZnF8", "space_group": "P-1", "property": "refractive index and optical absorption", "method": {"name": "r²SCAN+rVV10 by independent particles, moved to HSE06's gap, without excitons, local fields, phonons or spin–orbit coupling", "program": "dft", "known_error": "We have no test on magnets, and in our tests on 54 other crystals with direct gaps over 1.2 eV, it missed the refractive index measured below the gap by 3% on average."}, "notes": ["Spin–orbit coupling, which is left out, may change the gap and this spectrum.", "The onsets share the error of HSE06's gap. We have no test on such magnets, and in our tests on 44 magnetic insulators of 3d metals HSE06 missed the measured gap by 0.7 eV on average.", "The remaining notes are on the crystal's structure and ground state.", "r²SCAN+rVV10 can choose the wrong magnetic order, or give one to a crystal that really has none."], "caution": "Some of these results are doubtful; see the notes after them.", "values": {"refractive_index_at_long_wavelengths": 2.36, "electronic_permittivity": 5.8, "refractive_index_at_589_nm": 3.43, "refractive_index_at_589_nm_by_polarisation": {"at 10° from c": 4.65, "at 22° from a": 2.41, "at 31° from b": 3.94}, "birefringence_at_long_wavelengths": 1.197, "birefringence_at_589_nm": 2.24, "abbe_number": null, "onset_of_direct_absorption_at_1_per_μm_eV": 1.81, "onset_above_band_gap_eV": 0.22, "onset_of_direct_absorption_at_10_per_μm_eV": 1.93, "direct_absorption_at_589_nm_per_μm": 79, "efficiency_of_an_ideal_solar_cell_0.5_μm_thick_by_direct_absorption_percent": 22.9}, "structure": {"cell": {"a": 4.878, "b": 5.617, "c": 5.72, "alpha": 73.11, "beta": 77.11, "gamma": 78.67}, "sites": [["Hg", "2i", 0.2984, 0.3449, 0.3383], ["Zn", "1a", 0, 0, 0], ["F", "2i", 0.2355, 0.5899, 0.56], ["F", "2i", 0.2393, 0.6575, 0.0361], ["F", "2i", 0.2501, 0.0541, 0.6645], ["F", "2i", 0.2741, 0.1149, 0.1251]], "relaxed_in": "r²SCAN+rVV10", "starting_structure": "a calculated one from the Alexandria database"}, "ground_state": {"method": "r²SCAN+rVV10", "program": "dft", "energy_above_hull_meV_per_atom": 35, "magnetic_order": "antiferromagnetic"}, "notes_on_the_results": {"notes": ["Every transition is moved up by 1.26 eV, which makes the least direct gap 1.79 eV, as in HSE06. The band gap in HSE06 is 1.60 eV, and without phonons nothing is absorbed between the two.", "The transition across r²SCAN+rVV10's least direct gap is forbidden or nearly so: its Kane energy 2|p|²/m is under 0.01 eV. No transition at that point up to 3.0 eV higher has a mean Kane energy of 1 eV.", "Some polarisation reaches 1 per μm at 1.80 eV, and at 1.91 eV all of them do, a spread of 0.11 eV. The first polarisation lies at 17° from b and the last at 28° from a, 88° apart.", "Up to 9 eV, the mean ε₂, smoothed by 0.1 eV, has 5 peaks, of which the lowest in energy and the most prominent are 20 at 2.1 eV, 3.3 at 2.8 eV, 4.2 at 3.7 eV and 1.4 at 7.7 eV.", "Light of 589 nm lies above the direct gap, so the index there is the real part of a complex one, which we haven't tested and which can change fast with the wavelength. The mean index doesn't rise from 656 nm to 486, where it is 4.03 and 1.40, so it has no Abbe number.", "The mean indices, the absorption, its onsets and the efficiency are from n and k averaged over the three principal polarisations, whose permittivities are the eigenvalues of the complex tensor. The electronic permittivity is the mean of those eigenvalues in the static limit, and so needn't be the mean index squared. At 589 nm the three polarisations have indices of 1.68, 3.28 and 5.34, and coefficients 4πk/λ of 14, 75 and 147 per μm. The principal polarisations aren't all linear here, so their indices differ from those of linear ones, which give the birefringence. The onsets that are given for single polarisations are for linear ones, which needn't be these. Where the polarisations differ much, a real film or powder can be far from their mean, depending on its grains' size and orientation. Strong transitions at lower photon energies push at least one polarisation's ε₁ near or below zero there. Local fields and those transitions' lifetimes would move and weaken that resonance, so the values at this wavelength are only rough.", "Sunlight (AM1.5G) offers 25.6 mA/cm² above the band gap of 1.60 eV, of which a film 500 nm thick on a mirror, with no reflection at its front, absorbs 19.3 by direct transitions. With only the radiative loss of a perfect absorber with that gap, a film's efficiency would be 22.9%. That is as uncertain as the absorption near the edge.", "The shift exceeds the gap that it corrects, so the strength of the absorption near the edge is uncertain. Where that absorption is strong, the index is uncertain too, even at long wavelengths. In a magnet one shift for all transitions is crude, and those within an ion's own shell, which colour many such crystals, are missing. Local fields would lower the index and the absorption most for light polarised perpendicular to its layers. In our tests on four layered semiconductors, that index less the one within the layers was 0.2 to 0.6 too high, so a large birefringence may be half the real one, and a small one many times too small or of the wrong sign. If p, d or f levels of Hg form a band edge, spin–orbit coupling mixes them, which can brighten a weak or forbidden transition, though not one that parity forbids, and can shrink the spread between polarisations.", "The remaining notes are on the crystal's structure and ground state.", "The crystal's relaxation began in space group C2/m with 11 atoms in the primitive cell, and didn't keep that symmetry.", "In r²SCAN+rVV10, a gap as narrow as this crystal's is often half the real one, or less."]}, "run_times": {"this_property": ["HSE06 single point with band energies (22 atoms, 30 k-points, bands at 8 k-points, spin-polarised): 1.8 min on 16 vCPUs (Intel Xeon).", "r²SCAN+rVV10 single point with independent-particle optics (22 atoms, 144 k-points, 172 bands, k·p interpolation between the k-points, spin-polarised): 2.7 min on 16 vCPUs (Intel Xeon).", "r²SCAN+rVV10 single point with independent-particle optics (22 atoms, 144 k-points, 1 k-point for the optics, 29 empty bands, spin-polarised): 38 s on 16 vCPUs (AMD EPYC).", "Together these used 82 vCPU-minutes."]}}